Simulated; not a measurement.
{"formula": "K4PuF10", "space_group": "C2/m", "property": "altermagnetism and spin splitting", "method": {"name": "r²SCAN+U (U = 1 eV on Pu)", "program": "dft", "known_error": "Its classing of a given order agreed with a second analysis for all 137 antiferromagnets in our tests, so it is as sure as the calculated order and structure."}, "notes": ["These values belong to the calculated collinear order, which may well not be the real one, and another order would have others.", "The values leave out spin–orbit coupling.", "The remaining notes are on the crystal's structure and ground state.", "The moments on plutonium are the spins alone, without the orbital moment, which opposes the spin and is usually as large or larger. The real moments on plutonium, and their order, may be quite different, or they may vanish.", "With spin–orbit coupling a gap in r²SCAN+U is usually too narrow, so it needn't be nearer the real one than the gap without.", "r²SCAN+U can choose the wrong magnetic order, or give one to a crystal that really has none."], "caution": "The crystal's structure or ground state is in some doubt; see the notes after the results.", "structure": {"cell": {"a": 13.288, "b": 5.767, "c": 9.312, "beta": 133.07}, "sites": [["K", "4i", 0.2185, 0, 0.8303], ["K", "4i", 0.3919, 0, 0.5912], ["Pu", "2a", 0, 0, 0], ["F", "4h", 0, 0.1738, 0.5], ["F", "8j", 0.0801, 0.2185, 0.9075], ["F", "8j", 0.1668, 0.2152, 0.2485]], "relaxed_in": "r²SCAN+U (U = 1 eV on Pu)", "starting_structure": "a calculated one from the Alexandria database"}, "values": {"is_altermagnet": false, "largest_spin_moment_within_a_sphere_μB": 2.78}, "ground_state": {"method": "r²SCAN+U", "program": "dft", "energy_above_hull_meV_per_atom": 19, "magnetic_order": "antiferromagnetic", "kind_of_order_is_decided_in_this_method": false}, "notes_on_the_results": {"notes": ["In the calculated order, spins are opposed in all of the Pu–Pu pairs at 5.77 Å and in half at 7.24 Å. The real crystal's pattern can be another.", "It isn't an altermagnet, since a translation takes one spin's atoms to the other's, which makes the two spins' bands the same at every k-point. None of the orders that were searched is one.", "The remaining notes are on the crystal's structure and ground state.", "The crystal's relaxation began in space group I4/m with 15 atoms in the primitive cell, and didn't keep that symmetry.", "Against the structure on which the magnetic orders were first compared, the lowest one's relaxation strains the crystal by up to 2.9% and shifts atoms by up to 0.43 Å."]}}